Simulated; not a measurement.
{"formula": "Sr2MgPtO6", "space_group": "Fm-3m", "property": "altermagnetism and spin splitting", "method": {"name": "r²SCAN", "program": "dft", "known_error": "Its classing of a given order agreed with a second analysis for all 137 antiferromagnets in our tests, so it is as sure as the calculated order and structure."}, "notes": ["These values belong to the calculated collinear order, which may well not be the real one, and another order would have others.", "In the calculated order, spins are opposed in half of the Pt–Pt pairs at 5.58 Å and in all at 7.89 Å. The real crystal's pattern can be another.", "The values leave out spin–orbit coupling.", "The remaining notes are on the crystal's structure and ground state.", "Without a U, r²SCAN can turn an insulating oxide or halide with moments into a metal.", "The magnetic orders were compared without spin–orbit coupling, which is strong on Pt, and can change which is lowest.", "r²SCAN can give a metal moments that are too large, or that the real one lacks, and can choose the wrong order."], "caution": "The crystal's structure or ground state is in some doubt; see the notes after the results.", "structure": {"cell": {"a": 7.891}, "sites": [["Sr", "8c", 0.25, 0.25, 0.25], ["Mg", "4a", 0, 0, 0], ["Pt", "4b", 0.5, 0.5, 0.5], ["O", "24e", 0.255, 0, 0]], "relaxed_in": "r²SCAN", "starting_structure": "a calculated one from the Open Quantum Materials Database"}, "values": {"is_altermagnet": false, "largest_spin_moment_within_a_sphere_μB": 0.5}, "ground_state": {"method": "r²SCAN", "program": "dft", "energy_above_hull_meV_per_atom": 1, "magnetic_order": "antiferromagnetic"}, "notes_on_the_results": {"notes": ["It isn't an altermagnet, since a translation takes one spin's atoms to the other's, which makes the two spins' bands the same at every k-point. None of the orders that were searched is one.", "The remaining notes are on the crystal's structure and ground state.", "Spin–orbit coupling takes the ground state's density of states at the Fermi level from 0.32 to 0.41 per eV per atom.", "By the formula's charges, its Pt has four 5d electrons, and in an octahedron spin–orbit coupling usually leaves such an ion with no moment (J = 0). So the real crystal may well have no moments on Pt, and no order of them. In our tests K₂OsBr₆ and Ba₂YIrO₆ kept their moments even with the coupling, though both are really non-magnetic (Warzanowski et al., doi:10.1103/PhysRevB.108.125120, 2023; and Hammerath et al., arXiv:1707.06027, 2017).", "Spin–orbit coupling takes the ground state's largest spin moment from 0.49 to 0.33 μB."]}}